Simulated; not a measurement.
{"formula": "YZrCu2Ga2", "space_group": "P-6m2", "property": "Bader charges", "method": {"name": "r²SCAN, with Bader's analysis of the density", "program": "our DFT code", "known_error": "In our tests on over 100 crystals, our DFT code's and VASP's mean charges of an element differed by 0.01 e in the median, and by about 0.3 e at most, in perchlorates, where our DFT code's match a calculation with all the electrons."}, "notes": ["A Bader charge is not an oxidation state: in a salt it's usually smaller, and in an alloy it also counts how the atoms share the space.", "Our own script averages the atoms' charges, and gives any maximum of the density on a bond between two like atoms of a non-metal or metalloid to those atoms.", "Electrons between the atoms, as in an electride, count as an atom's unless the density has a maximum there."], "caution": "The crystal's structure or ground state is in some doubt; see the notes after the results.", "structure": {"cell": {"a": 4.246, "c": 6.876}, "sites": [["Y", "1a", 0, 0, 0], ["Zr", "1b", 0, 0, 0.5], ["Cu", "2h", "1/3", "2/3", 0.2972], ["Ga", "2i", "2/3", "1/3", 0.2746]], "relaxed_in": "r²SCAN", "starting_structure": "a calculated one from the Open Quantum Materials Database"}, "values": {"mean_charges_e": {"Y": 1.7, "Zr": 1.48, "Cu": -0.81, "Ga": -0.78}, "mean_basin_volumes_Å3": {"Y": 16.4, "Zr": 14.5, "Cu": 17.8, "Ga": 20.4}}, "ground_state": {"method": "r²SCAN", "program": "our DFT code", "energy_above_hull_meV_per_atom": 0, "magnetic_order": "ferromagnetic"}, "notes_on_the_results": {"notes": ["The remaining notes are on the crystal's structure and ground state.", "DFT often gives a metal weak moments that the real one lacks, so this one's may not be real."]}, "run_times": {"this_property": ["Our DFT code, r²SCAN single point with Bader charges (6 atoms, 1,008 k-points, spin-polarised): 78 s on 4 vCPUs (AMD EPYC)."]}}